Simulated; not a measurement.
{"series": "Atoms on a site of Mo, in monolayer MoS₂ under 4% biaxial tension", "what_changes": "what is put in", "about": "These values are gathered from the members' own records, and the series may have further members that aren't given here. A pair of members is compared in the methods that have both. The methods disagree on it if two put it in opposite orders, each by more than any stated margin, and it's otherwise too close to tell if one is within that margin. Signs are counted likewise. A percentage is null where the mean size is within the margin. Agreement between methods doesn't show that they're right.", "quantities": [{"quantity": "the neutral defect's formation energy, with every element from its own phase, in eV", "methods_and_checks": ["Plane-wave DFT, of single defects or pairs in free-standing monolayers, in cells of 72 to 252 sites at Γ, with no spin–orbit coupling. Each charge's lowest shape and spin was searched for, and charged cells are corrected to a lone defect. HSE06, r²SCAN+rVV10 and rev-vdW-DF2 are relaxed on their own lattices. The screened hybrid, whose exact exchange follows the sheet's screening, is a single point on HSE06's structure. X_Y is X on a site of Y, v a vacancy, ad an adatom and i an interstitial. The levels missed their lab check, by about 15% of the gap against 12 that were measured on substrates, and ordered those no better than chance. HSE06's type of doping was right in 24 of 26 cases. No formation energy was checked against a measurement."], "members": [{"member": "v_Mo", "note": "At the charge 0, r²SCAN+rVV10 has another shape or spin than HSE06, and rev-vdW-DF2 starts from that.", "HSE06": 6.47, "r²SCAN+rVV10": 6.38, "rev-vdW-DF2": 6.35}, {"member": "S_Mo", "HSE06": 5.99, "r²SCAN+rVV10": 5.42, "rev-vdW-DF2": 5.07}, {"member": "Ti_Mo", "HSE06": -0.72, "r²SCAN+rVV10": -1.0, "rev-vdW-DF2": -0.79}, {"member": "V_Mo", "note": "Its reservoir is a metal that HSE06 suits poorly.", "HSE06": 0.06, "r²SCAN+rVV10": -0.04, "rev-vdW-DF2": 0.05}, {"member": "Cr_Mo", "note": "Its reservoir is a metal that HSE06 suits poorly.", "HSE06": 1.71, "r²SCAN+rVV10": 1.23, "rev-vdW-DF2": 1.0}, {"member": "Fe_Mo", "note": "Its reservoir is a metal that HSE06 suits poorly.", "HSE06": 3.19, "r²SCAN+rVV10": 3.34, "rev-vdW-DF2": 2.96}, {"member": "Co_Mo", "note": "Its reservoir is a metal that HSE06 suits poorly.", "HSE06": 4.0, "r²SCAN+rVV10": 3.9, "rev-vdW-DF2": 3.83}, {"member": "Ni_Mo", "note": "Its reservoir is a metal that HSE06 suits poorly.", "HSE06": 4.03, "r²SCAN+rVV10": 4.01, "rev-vdW-DF2": 4.05}, {"member": "Y_Mo", "note": "In rev-vdW-DF2 a carrier spreads over the cell, unlike in HSE06.", "HSE06": -0.59, "r²SCAN+rVV10": -0.94, "rev-vdW-DF2": -0.64}, {"member": "Zr_Mo", "HSE06": -1.46, "r²SCAN+rVV10": -1.74, "rev-vdW-DF2": -1.45}, {"member": "Nb_Mo", "HSE06": -0.97, "r²SCAN+rVV10": -1.05, "rev-vdW-DF2": -0.84}, {"member": "Ru_Mo", "note": "Its reservoir is a metal that HSE06 suits poorly.", "HSE06": 2.56, "r²SCAN+rVV10": 2.76, "rev-vdW-DF2": 2.7}, {"member": "Sn_Mo", "HSE06": 4.16, "r²SCAN+rVV10": 3.85, "rev-vdW-DF2": 3.97}, {"member": "Hf_Mo", "HSE06": -1.29, "r²SCAN+rVV10": -1.58, "rev-vdW-DF2": -1.29}, {"member": "Ta_Mo", "HSE06": -0.96, "r²SCAN+rVV10": -1.0, "rev-vdW-DF2": -0.81}, {"member": "W_Mo", "HSE06": 0.13, "r²SCAN+rVV10": 0.21, "rev-vdW-DF2": 0.16}, {"member": "Re_Mo", "note": "Its reservoir is a metal that HSE06 suits poorly. The defect overlaps its images, so this value depends on the cell's size. In r²SCAN+rVV10 it moves by +0.18 eV from Γ to the zone's boundary.", "HSE06": 1.59, "r²SCAN+rVV10": 1.65, "rev-vdW-DF2": 1.62}], "agreement": {"margin": 0.1, "all methods": {"on_each_member's_sign": {"agree": 16, "disagree": 0, "too_close_to_tell": 1}, "on_each_pair's_order": {"agree": 126, "disagree": 2, "too_close_to_tell": 8}}, "r²SCAN+rVV10 against HSE06": {"on_each_member's_sign": {"agree": 16, "disagree": 0, "too_close_to_tell": 1}, "on_each_pair's_order": {"agree": 126, "disagree": 2, "too_close_to_tell": 8}, "mean_difference": -0.147, "mean_absolute_difference_as_percent_of_the_mean_size": 8.7, "mean_absolute_difference_in_changes_between_members_as_percent_of_their_mean_size": 8.3}, "rev-vdW-DF2 against HSE06": {"on_each_member's_sign": {"agree": 16, "disagree": 0, "too_close_to_tell": 1}, "on_each_pair's_order": {"agree": 129, "disagree": 1, "too_close_to_tell": 6}, "mean_difference": -0.115, "mean_absolute_difference_as_percent_of_the_mean_size": 7.5, "mean_absolute_difference_in_changes_between_members_as_percent_of_their_mean_size": 9.3}}}, {"quantity": "the (+1/0) level, in eV above the middle of each method's own gap", "methods_and_checks": ["Plane-wave DFT, of single defects or pairs in free-standing monolayers, in cells of 72 to 252 sites at Γ, with no spin–orbit coupling. Each charge's lowest shape and spin was searched for, and charged cells are corrected to a lone defect. HSE06, r²SCAN+rVV10 and rev-vdW-DF2 are relaxed on their own lattices. The screened hybrid, whose exact exchange follows the sheet's screening, is a single point on HSE06's structure. X_Y is X on a site of Y, v a vacancy, ad an adatom and i an interstitial. The levels missed their lab check, by about 15% of the gap against 12 that were measured on substrates, and ordered those no better than chance. HSE06's type of doping was right in 24 of 26 cases. No formation energy was checked against a measurement."], "members": [{"member": "v_Mo", "note": "HSE06's gap is 1.29 eV. At the charge +1, r²SCAN+rVV10 has another shape or spin than HSE06, and rev-vdW-DF2 starts from that. At the charge 0, r²SCAN+rVV10 has another shape or spin than HSE06, and rev-vdW-DF2 starts from that. At the charge +1 the carrier is lower when spread over the cell in r²SCAN+rVV10, where a higher state that holds it is counted.", "HSE06": -0.61, "screened hybrid": -0.78, "r²SCAN+rVV10": -0.85, "rev-vdW-DF2": -0.86}, {"member": "S_Mo", "note": "HSE06's gap is 1.29 eV.", "HSE06": -0.72, "screened hybrid": -0.78, "r²SCAN+rVV10": -0.82, "rev-vdW-DF2": -0.87}, {"member": "Ti_Mo", "note": "No such level was found in or near the gap."}, {"member": "V_Mo", "note": "HSE06's gap is 1.29 eV. The defect overlaps its images, so this value depends on the cell's size. At the charge +1 the carrier is lower when spread over the cell in HSE06, where a higher state that holds it is counted.", "HSE06": -0.94, "screened hybrid": -0.86, "rev-vdW-DF2": -0.7}, {"member": "Cr_Mo", "note": "No such level was found in or near the gap."}, {"member": "Fe_Mo", "note": "HSE06's gap is 1.29 eV. At the charge +1 the carrier is lower when spread over the cell in HSE06, where a higher state that holds it is counted.", "HSE06": -0.99, "screened hybrid": -0.81, "r²SCAN+rVV10": -0.67, "rev-vdW-DF2": -0.49}, {"member": "Co_Mo", "note": "HSE06's gap is 1.29 eV. At the charge +1, r²SCAN+rVV10 has another shape or spin than HSE06, and rev-vdW-DF2 starts from that.", "HSE06": -0.68, "screened hybrid": -0.69, "r²SCAN+rVV10": -0.69, "rev-vdW-DF2": -0.5}, {"member": "Ni_Mo", "note": "HSE06's gap is 1.29 eV.", "HSE06": -0.74, "screened hybrid": -0.68, "r²SCAN+rVV10": -0.66, "rev-vdW-DF2": -0.69}, {"member": "Y_Mo", "note": "No such level was found in or near the gap."}, {"member": "Zr_Mo", "note": "No such level was found in or near the gap."}, {"member": "Nb_Mo", "note": "HSE06's gap is 1.29 eV.", "HSE06": -0.88, "screened hybrid": -0.84, "r²SCAN+rVV10": -0.7, "rev-vdW-DF2": -0.71}, {"member": "Ru_Mo", "note": "HSE06's gap is 1.29 eV.", "HSE06": -0.25, "screened hybrid": -0.2, "r²SCAN+rVV10": -0.24, "rev-vdW-DF2": -0.29}, {"member": "Sn_Mo", "note": "HSE06's gap is 1.29 eV.", "HSE06": -0.66, "screened hybrid": -0.67, "r²SCAN+rVV10": -0.7, "rev-vdW-DF2": -0.76}, {"member": "Hf_Mo", "note": "No such level was found in or near the gap."}, {"member": "Ta_Mo", "note": "HSE06's gap is 1.29 eV. The defect overlaps its images, so this value depends on the cell's size.", "HSE06": -0.87, "screened hybrid": -0.84}, {"member": "W_Mo", "note": "No such level was found in or near the gap."}, {"member": "Re_Mo", "note": "HSE06's gap is 1.29 eV. The defect overlaps its images, so this value depends on the cell's size. In r²SCAN+rVV10 it moves by +0.18 eV from Γ to the zone's boundary.", "HSE06": 0.09, "screened hybrid": 0.09, "r²SCAN+rVV10": -0.04, "rev-vdW-DF2": 0.0}], "agreement": {"margin": 0.1, "all methods": {"on_each_member's_sign": {"agree": 10, "disagree": 0, "too_close_to_tell": 1}, "on_each_pair's_order": {"agree": 23, "disagree": 10, "too_close_to_tell": 22}}, "screened hybrid against HSE06": {"on_each_member's_sign": {"agree": 10, "disagree": 0, "too_close_to_tell": 1}, "on_each_pair's_order": {"agree": 31, "disagree": 0, "too_close_to_tell": 24}, "mean_difference": 0.0173, "mean_absolute_difference_as_percent_of_the_mean_size": 9.3, "mean_absolute_difference_in_changes_between_members_as_percent_of_their_mean_size": 28.4}, "rev-vdW-DF2 against HSE06": {"on_each_member's_sign": {"agree": 9, "disagree": 0, "too_close_to_tell": 1}, "on_each_pair's_order": {"agree": 19, "disagree": 10, "too_close_to_tell": 16}, "mean_difference": 0.051, "mean_absolute_difference_as_percent_of_the_mean_size": 27.0, "mean_absolute_difference_in_changes_between_members_as_percent_of_their_mean_size": 72.6}, "r²SCAN+rVV10 against HSE06": {"on_each_member's_sign": {"agree": 8, "disagree": 0, "too_close_to_tell": 1}, "on_each_pair's_order": {"agree": 15, "disagree": 5, "too_close_to_tell": 16}, "mean_difference": 0.00778, "mean_absolute_difference_as_percent_of_the_mean_size": 19.8, "mean_absolute_difference_in_changes_between_members_as_percent_of_their_mean_size": 54.8}}}, {"quantity": "the (0/-1) level, in eV above the middle of each method's own gap", "methods_and_checks": ["Plane-wave DFT, of single defects or pairs in free-standing monolayers, in cells of 72 to 252 sites at Γ, with no spin–orbit coupling. Each charge's lowest shape and spin was searched for, and charged cells are corrected to a lone defect. HSE06, r²SCAN+rVV10 and rev-vdW-DF2 are relaxed on their own lattices. The screened hybrid, whose exact exchange follows the sheet's screening, is a single point on HSE06's structure. X_Y is X on a site of Y, v a vacancy, ad an adatom and i an interstitial. The levels missed their lab check, by about 15% of the gap against 12 that were measured on substrates, and ordered those no better than chance. HSE06's type of doping was right in 24 of 26 cases. No formation energy was checked against a measurement."], "members": [{"member": "v_Mo", "note": "HSE06's gap is 1.29 eV. At the charge 0, r²SCAN+rVV10 has another shape or spin than HSE06, and rev-vdW-DF2 starts from that. At the charge -1, r²SCAN+rVV10 has another shape or spin than HSE06, and rev-vdW-DF2 starts from that.", "HSE06": 0.2, "screened hybrid": 0.18, "r²SCAN+rVV10": 0.13, "rev-vdW-DF2": 0.04}, {"member": "S_Mo", "note": "HSE06's gap is 1.29 eV.", "HSE06": 0.54, "screened hybrid": 0.56, "r²SCAN+rVV10": 0.55, "rev-vdW-DF2": 0.59}, {"member": "Ti_Mo", "note": "HSE06's gap is 1.29 eV.", "HSE06": 0.0, "screened hybrid": 0.01, "r²SCAN+rVV10": 0.07, "rev-vdW-DF2": 0.08}, {"member": "V_Mo", "note": "HSE06's gap is 1.29 eV.", "HSE06": -0.01, "screened hybrid": -0.03, "r²SCAN+rVV10": 0.03, "rev-vdW-DF2": 0.0}, {"member": "Cr_Mo", "note": "HSE06's gap is 1.29 eV.", "HSE06": 0.55, "screened hybrid": 0.6, "r²SCAN+rVV10": 0.54, "rev-vdW-DF2": 0.64}, {"member": "Fe_Mo", "note": "HSE06's gap is 1.29 eV.", "HSE06": 0.33, "screened hybrid": 0.32, "r²SCAN+rVV10": 0.28, "rev-vdW-DF2": 0.39}, {"member": "Co_Mo", "note": "HSE06's gap is 1.29 eV.", "HSE06": 0.18, "screened hybrid": 0.18, "r²SCAN+rVV10": 0.2, "rev-vdW-DF2": 0.15}, {"member": "Ni_Mo", "note": "HSE06's gap is 1.29 eV. At the charge -1, r²SCAN+rVV10 has another shape or spin than HSE06, and rev-vdW-DF2 starts from that.", "HSE06": 0.32, "screened hybrid": 0.35, "r²SCAN+rVV10": 0.28, "rev-vdW-DF2": 0.27}, {"member": "Y_Mo", "note": "HSE06's gap is 1.29 eV. In rev-vdW-DF2 a carrier spreads over the cell, unlike in HSE06.", "HSE06": -0.06, "screened hybrid": -0.12, "r²SCAN+rVV10": -0.17, "rev-vdW-DF2": -0.2}, {"member": "Zr_Mo", "note": "HSE06's gap is 1.29 eV.", "HSE06": 0.0, "screened hybrid": 0.01, "r²SCAN+rVV10": 0.07, "rev-vdW-DF2": 0.08}, {"member": "Nb_Mo", "note": "HSE06's gap is 1.29 eV.", "HSE06": -0.1, "screened hybrid": -0.09, "r²SCAN+rVV10": 0.01, "rev-vdW-DF2": -0.01}, {"member": "Ru_Mo", "note": "HSE06's gap is 1.29 eV.", "HSE06": 0.67, "screened hybrid": 0.71, "r²SCAN+rVV10": 0.61, "rev-vdW-DF2": 0.68}, {"member": "Sn_Mo", "note": "HSE06's gap is 1.29 eV.", "HSE06": 0.08, "screened hybrid": 0.1, "r²SCAN+rVV10": 0.05, "rev-vdW-DF2": 0.0}, {"member": "Hf_Mo", "note": "HSE06's gap is 1.29 eV.", "HSE06": -0.01, "screened hybrid": 0.0, "r²SCAN+rVV10": 0.06, "rev-vdW-DF2": 0.07}, {"member": "Ta_Mo", "note": "HSE06's gap is 1.29 eV.", "HSE06": -0.11, "screened hybrid": -0.09, "r²SCAN+rVV10": 0.0, "rev-vdW-DF2": -0.02}, {"member": "W_Mo", "note": "No such level was found in or near the gap."}, {"member": "Re_Mo", "note": "No such level was found in or near the gap."}], "agreement": {"margin": 0.1, "all methods": {"on_each_member's_sign": {"agree": 6, "disagree": 0, "too_close_to_tell": 9}, "on_each_pair's_order": {"agree": 60, "disagree": 0, "too_close_to_tell": 45}}, "screened hybrid against HSE06": {"on_each_member's_sign": {"agree": 7, "disagree": 0, "too_close_to_tell": 8}, "on_each_pair's_order": {"agree": 75, "disagree": 0, "too_close_to_tell": 30}, "mean_difference": 0.00733, "mean_absolute_difference_as_percent_of_the_mean_size": 10.4, "mean_absolute_difference_in_changes_between_members_as_percent_of_their_mean_size": 10.3}, "r²SCAN+rVV10 against HSE06": {"on_each_member's_sign": {"agree": 7, "disagree": 0, "too_close_to_tell": 8}, "on_each_pair's_order": {"agree": 65, "disagree": 0, "too_close_to_tell": 40}, "mean_difference": 0.00867, "mean_absolute_difference_as_percent_of_the_mean_size": 27.5, "mean_absolute_difference_in_changes_between_members_as_percent_of_their_mean_size": 27.8}, "rev-vdW-DF2 against HSE06": {"on_each_member's_sign": {"agree": 6, "disagree": 0, "too_close_to_tell": 9}, "on_each_pair's_order": {"agree": 62, "disagree": 0, "too_close_to_tell": 43}, "mean_difference": 0.012, "mean_absolute_difference_as_percent_of_the_mean_size": 34.8, "mean_absolute_difference_in_changes_between_members_as_percent_of_their_mean_size": 32.8}}}]}